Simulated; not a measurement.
{"stack_from_the_bottom_up": "Cu(111) | Al4-terminated Al3Ni(011)", "subject": "The electrical resistance and the adhesion of a clean, sharp join of two conductors, as at the floor of a via in a chip's wiring.", "series": ["Sharp joins with Cu(111) (what changes is the other conductor, and with it the match of the lattices)", "Sharp joins with Al4-terminated Al3Ni(011) (what changes is the other conductor, and with it the match of the lattices)"], "method": {"structure": "Plane-wave PAW r²SCAN in our DFT code, at 0 K, with a smooth cutoff centred on 480 eV and no spin–orbit coupling. The slab has 196 atoms and 113 Å², with vacuum beyond it and a dipole correction. Its crystals share one plane lattice, at which each bulk was relaxed along the normal. Each lead's outer planes keep that bulk's spacing, and the upper ones move as one block. The rest was relaxed with 8 k-points in the plane and 0.2 eV of Gaussian smearing, without spin.", "search": "The learned potentials PET-MAD-XS and PET-MAD proposed forms, in 360 relaxations and short anneals. Those varied each crystal's translation and twin, and the number of each lead's atoms at its face (by whole formula units), which come from or go to its bulk. 2 of 2 independent searches ended within 0.01 J/m² of PET-MAD's lowest. r²SCAN relaxed 6 forms, and the lowest that kept both leads' crystals whole is given. The faces, their terminations and orientation, and the repeat were chosen, and not searched. The interfaces were kept sharp, so mixing and reaction weren't tried.", "resistance": "Landauer transmission at zero bias between two semi-infinite perfect crystals, from plane-wave PAW DFT in our DFT code, in r²SCAN, PBEsol and LAK (the meta-GGA of Lebeda, Aschebrock and Kümmel), all on one structure. The junction's potential comes from a slab of 368 atoms, with about 15 Å or more of each crystal, k-points that span 38 Å or more, a Gaussian smearing of 0.1 eV and no search for lower electronic states. Each crystal's potential comes from a bulk run of its own. The plane waves fade out smoothly around 480 eV in r²SCAN, 360 eV in PBEsol and 570 eV in LAK. The conductance per area, G, is averaged over the electrons' energies at 300 K, with the atoms at rest, and is summed over 50 inequivalent k-points in r²SCAN, on a fixed mesh of 12×8. With G₁ and G₂ the perfect crystals' ballistic conductances, the specific resistance is 1/G − (1/G₁ + 1/G₂)/2, a formula that takes the arriving electrons' directions to be randomised. 1 fΩ m² is 10⁻¹⁵ Ω m².", "adhesion": "The work of adhesion parts two materials. A bare lead is left with a perfect, pure face, for which any atoms come from or go to its bulk. Each half keeps the stack's plane lattice, and was shaken and relaxed by r²SCAN, with no search for reconstructions. The energies are single points with 16 k-points and 0.15 eV of smearing, extrapolated to none, each with a search for lower electronic states, which tries other magnetic orders in r²SCAN only. PBEsol and RPBE use r²SCAN's structures, scaled evenly to their own mean volume of the two leads."}, "checks_and_errors": {"resistance": "This method missed its lab check. On sharp joins of 27 pairs of elemental metals, the main method differed from the resistances measured in cold, mostly sputtered multilayers by a factor of 1.8 on average, with 16 too high, and several off by over threefold. A magnet counted by a quarter of the sum of its two spins' resistances. Without the 4 pairs that mix most in those samples the mean factor was 1.6. Where two pairs' measurements differ by over 75%, it ordered them rightly 83% of the time. Through a layer of h-BN it was many orders of magnitude under the one measurement, whose transferred sheet may not have been in clean contact. We found no usable measurement for a conducting liner, a residue or a compound's join. As a second code, SIESTA with TBtrans repeated 88 of our smaller junctions in PBEsol, on the same structures and by the same formula. Of those, 53 had a liner or residue, and 81 were drawn at random. It gave no result on 2 more. It hadn't finished 2 more. Our DFT code's whole resistance differed from SIESTA's by a median 1.9%, and by at most 17%.", "adhesion": "Works of adhesion missed our lab check, on 12 similar pairs, nearly all with Cu. Clean cells at 0 K differed from the measurements, most of which were made hot, by 99% of their size on average (10 too high).", "our_tests_of_these_stacks": "In 12 stacks, longer leads with refined k-points moved the resistance by under 4%, but by 9% through graphene. In eight, denser k-points moved the work by under 1%. Relaxing 4 Å more of each lead moved the work by up to 3%, and the resistance by up to 4% in six joins and by 5, 9 and 21% through three crystalline films. In 12 joins drawn at random, a search of twice the effort from another seed found a form over 0.01 J/m² lower once, by 0.02 J/m². Another orientation can change both values far more. ", "limits": "A real join is often rough, mixed or contaminated. A small repeat has no widely spaced misfit dislocations, and fixes the crystals' orientation and strain."}, "layers_in_r²SCAN": {"lower Cu": {"crystal": "fcc", "surface_cells": 20, "principal_strains_in_the_plane_percent": [2.1, -0.2], "strain_along_the_normal_percent": -0.7}, "upper Al3Ni": {"crystal": "space group Pnma", "axes_of_its_indices_A": [6.6, 7.3, 4.8], "surface_cells": 2, "principal_strains_in_the_plane_percent": [0.2, -2.0], "strain_along_the_normal_percent": 0.7, "least_angle_between_its_closest_rows_and_those_of_the_crystal_below_deg": 7}, "atoms_added_to_the_lower_and_the_upper_lead's_perfect_face": [0, 0]}, "resistance": {"by_method": {"r²SCAN": {"specific_resistance_fOhm_m2": 1.26, "conductance_per_fOhm_m2": 0.3653, "perfect_crystal's_ballistic_conductance_per_fOhm_m2": {"lower Cu": 1.11, "upper Al3Ni": 0.487}, "percent_of_channels_reflected": {"lower Cu": 67.2, "upper Al3Ni": 24.9}, "percent_that_must_reflect_for_want_of_a_channel_at_the_same_wavevector_of_this_cell": {"lower Cu": 56.0, "upper Al3Ni": 0.0}, "change_in_the_resistance_on_every_other_k_point_percent": 2.1}, "PBEsol": {"specific_resistance_fOhm_m2": 1.19, "conductance_per_fOhm_m2": 0.3811, "perfect_crystal's_ballistic_conductance_per_fOhm_m2": {"lower Cu": 1.11, "upper Al3Ni": 0.509}, "percent_of_channels_reflected": {"lower Cu": 65.7, "upper Al3Ni": 25.1}, "percent_that_must_reflect_for_want_of_a_channel_at_the_same_wavevector_of_this_cell": {"lower Cu": 54.0, "upper Al3Ni": 0.0}, "change_in_the_resistance_on_every_other_k_point_percent": 2.2}, "LAK": {"specific_resistance_fOhm_m2": 1.29, "conductance_per_fOhm_m2": 0.3599, "perfect_crystal's_ballistic_conductance_per_fOhm_m2": {"lower Cu": 1.11, "upper Al3Ni": 0.48}, "percent_of_channels_reflected": {"lower Cu": 67.7, "upper Al3Ni": 25.0}, "percent_that_must_reflect_for_want_of_a_channel_at_the_same_wavevector_of_this_cell": {"lower Cu": 57.0, "upper Al3Ni": 0.0}, "change_in_the_resistance_on_every_other_k_point_percent": 2.5}}, "range_across_methods_as_percent_of_their_mean": 7.7, "what_it_adds_to_a_via_of_10_by_10_nm_in_r²SCAN_ohm": 12.6, "specific_resistance_if_the_join_scattered_every_electron_at_random_from_r²SCAN's_leads_fOhm_m2": 1.48}, "adhesion": {"lower Cu | upper Al3Ni": {"work_of_adhesion_J_m2": {"r²SCAN": 2.61, "PBEsol": 2.76, "RPBE": 2.0}, "work_functions_of_the_parted_faces_in_r²SCAN_eV": {"lower half": 4.81, "upper half": 4.47}}}, "other_low_forms": [{"r²SCAN_energy_over_the_given_form_J_m2": 0.007, "r²SCAN_specific_resistance_fOhm_m2": 1.25}], "bonds_and_charges_in_r²SCAN": {"lower Cu | upper Al3Ni": {"spacing_of_the_two_first_layers_A": 2.1, "their_ranges_of_heights_A": [0.58, 0.5], "pairs_of_the_two_materials": {"Cu-Al": {"shortest_A": 2.32, "within_3.04_A": {"per_nm2": 33.7, "mean_A": 2.6}}, "Cu-Ni": {"shortest_A": 2.45, "within_3.14_A": {"per_nm2": 10.6, "mean_A": 2.67}}}, "atoms_at_the_interface": {"lower Cu": {"Cu": {"atoms": 20, "mean_bader_charge_e": -0.28}}, "upper Al3Ni": {"Al": {"atoms": 12, "mean_bader_charge_e": 1.49}, "Ni": {"atoms": 4, "mean_bader_charge_e": -3.16}}}}, "the leads' deeper relaxed planes": {"lower Cu": {"Cu": {"atoms": 40, "mean_bader_charge_e": 0.0}}, "upper Al3Ni": {"Al": {"atoms": 24, "mean_bader_charge_e": 1.48}, "Ni": {"atoms": 8, "mean_bader_charge_e": -4.38}}}, "net_bader_charge_e_per_nm2": {"lower Cu": -5.0, "upper Al3Ni": 5.0}}, "structure": {"about": "The relaxed slab. Its first 40 atoms and its next 48 are perfect crystal, which the lower and the upper lead continue.", "cell_A": [[8.7418, 0.0, 0.0], [0.0, 12.9047, 0.0], [0.0, 0.0, 34.0]], "atoms_A": [["Cu", 2.799, 5.162, 8.551], ["Cu", 4.985, 6.452, 8.551], ["Cu", 7.17, 7.743, 8.551], ["Cu", 0.614, 9.033, 8.551], ["Cu", 2.799, 10.324, 8.551], ["Cu", 4.985, 11.614, 8.551], ["Cu", 7.17, 0.0, 8.551], ["Cu", 0.614, 1.29, 8.551], ["Cu", 2.799, 2.581, 8.551], ["Cu", 4.985, 3.871, 8.551], ["Cu", 7.17, 5.162, 8.551], ["Cu", 0.614, 6.452, 8.551], ["Cu", 2.799, 7.743, 8.551], ["Cu", 4.985, 9.033, 8.551], ["Cu", 7.17, 10.324, 8.551], ["Cu", 0.614, 11.614, 8.551], ["Cu", 2.799, 0.0, 8.551], ["Cu", 4.985, 1.29, 8.551], ["Cu", 7.17, 2.581, 8.551], ["Cu", 0.614, 3.871, 8.551], ["Cu", 3.499, 6.452, 6.5], ["Cu", 5.685, 7.743, 6.5], ["Cu", 7.87, 9.033, 6.5], ["Cu", 1.314, 10.324, 6.5], ["Cu", 3.499, 11.614, 6.5], ["Cu", 5.685, 0.0, 6.5], ["Cu", 7.87, 1.29, 6.5], ["Cu", 1.314, 2.581, 6.5], ["Cu", 3.499, 3.871, 6.5], ["Cu", 5.685, 5.162, 6.5], ["Cu", 7.87, 6.452, 6.5], ["Cu", 1.314, 7.743, 6.5], ["Cu", 3.499, 9.033, 6.5], ["Cu", 5.685, 10.324, 6.5], ["Cu", 7.87, 11.614, 6.5], ["Cu", 1.314, 0.0, 6.5], ["Cu", 3.499, 1.29, 6.5], ["Cu", 5.685, 2.581, 6.5], ["Cu", 7.87, 3.871, 6.5], ["Cu", 1.314, 5.162, 6.5], ["Al", 2.171, 8.247, 22.159], ["Al", 2.171, 1.795, 22.159], ["Al", 6.542, 7.227, 22.159], ["Al", 6.542, 0.775, 22.159], ["Ni", 0.175, 6.963, 22.6], ["Ni", 0.175, 0.51, 22.6], ["Ni", 4.546, 8.512, 22.6], ["Ni", 4.546, 2.059, 22.6], ["Al", 1.591, 11.472, 23.049], ["Al", 1.591, 5.02, 23.049], ["Al", 5.962, 10.455, 23.049], ["Al", 5.962, 4.002, 23.049], ["Al", 8.548, 9.302, 23.164], ["Al", 8.548, 2.85, 23.164], ["Al", 4.177, 6.172, 23.164], ["Al", 4.177, 12.625, 23.164], ["Al", 7.691, 12.528, 24.492], ["Al", 7.691, 6.076, 24.492], ["Al", 3.32, 9.398, 24.492], ["Al", 3.32, 2.946, 24.492], ["Al", 5.906, 8.246, 24.607], ["Al", 5.906, 1.793, 24.607], ["Al", 1.535, 7.229, 24.607], ["Al", 1.535, 0.776, 24.607], ["Ni", 7.321, 10.189, 25.056], ["Ni", 7.321, 3.737, 25.056], ["Ni", 2.95, 11.738, 25.056], ["Ni", 2.95, 5.285, 25.056], ["Al", 5.326, 11.473, 25.497], ["Al", 5.326, 5.021, 25.497], ["Al", 0.955, 10.453, 25.497], ["Al", 0.955, 4.001, 25.497], ["Al", 8.299, 8.247, 26.181], ["Al", 8.299, 1.795, 26.181], ["Al", 3.928, 7.227, 26.181], ["Al", 3.928, 0.775, 26.181], ["Ni", 6.303, 6.963, 26.622], ["Ni", 6.303, 0.51, 26.622], ["Ni", 1.932, 8.512, 26.622], ["Ni", 1.932, 2.059, 26.622], ["Al", 7.718, 11.472, 27.071], ["Al", 7.718, 5.02, 27.071], ["Al", 3.348, 10.455, 27.071], ["Al", 3.348, 4.002, 27.071], ["Al", 5.934, 9.302, 27.186], ["Al", 5.934, 2.85, 27.186], ["Al", 1.563, 6.172, 27.186], ["Al", 1.563, 12.625, 27.186], ["Cu", 0.637, 1.322, 14.834], ["Cu", 2.9, 2.663, 14.579], ["Cu", 5.04, 3.915, 14.713], ["Cu", 7.265, 5.187, 14.77], ["Cu", 0.694, 6.523, 15.105], ["Cu", 2.97, 7.648, 14.53], ["Cu", 5.069, 9.003, 15.067], ["Cu", 7.269, 10.351, 14.73], ["Cu", 0.674, 11.606, 14.711], ["Cu", 2.817, 0.0, 14.725], ["Cu", 5.002, 1.293, 14.854], ["Cu", 7.186, 2.61, 14.735], ["Cu", 0.701, 3.958, 14.78], ["Cu", 2.888, 5.164, 14.727], ["Cu", 5.194, 6.512, 14.559], ["Cu", 7.339, 7.866, 14.53], ["Cu", 0.827, 9.006, 14.56], ["Cu", 2.9, 10.33, 14.774], ["Cu", 5.083, 11.563, 14.771], ["Cu", 7.276, 12.855, 14.573], ["Cu", 1.362, 2.611, 12.665], ["Cu", 3.583, 3.9, 12.603], ["Cu", 5.809, 5.139, 12.627], ["Cu", 7.967, 6.443, 12.659], ["Cu", 1.4, 7.694, 12.607], ["Cu", 3.598, 9.062, 12.659], ["Cu", 5.767, 10.318, 12.715], ["Cu", 7.955, 11.606, 12.601], ["Cu", 1.365, 0.033, 12.681], ["Cu", 3.573, 1.286, 12.646], ["Cu", 5.735, 2.569, 12.688], ["Cu", 7.95, 3.877, 12.669], ["Cu", 1.394, 5.186, 12.714], ["Cu", 3.631, 6.42, 12.565], ["Cu", 5.773, 7.81, 12.602], ["Cu", 8.004, 9.085, 12.565], ["Cu", 1.44, 10.366, 12.627], ["Cu", 3.579, 11.629, 12.667], ["Cu", 5.733, -0.006, 12.663], ["Cu", 7.944, 1.319, 12.643], ["Cu", 2.089, 3.88, 10.597], ["Cu", 4.306, 5.152, 10.565], ["Cu", 6.47, 6.463, 10.596], ["Cu", 8.652, 7.738, 10.58], ["Cu", 2.099, 9.036, 10.596], ["Cu", 4.287, 10.338, 10.61], ["Cu", 6.458, 11.621, 10.597], ["Cu", 8.654, 0.016, 10.595], ["Cu", 2.091, 1.309, 10.611], ["Cu", 4.284, 2.581, 10.596], ["Cu", 6.473, 3.857, 10.598], ["Cu", 8.658, 5.162, 10.611], ["Cu", 2.1, 6.437, 10.586], ["Cu", 4.281, 7.763, 10.58], ["Cu", 6.472, 9.065, 10.584], ["Cu", 8.676, 10.349, 10.565], ["Cu", 2.102, 11.644, 10.596], ["Cu", 4.279, 0.006, 10.594], ["Cu", 6.462, 1.29, 10.612], ["Cu", 8.65, 2.59, 10.594], ["Al", 4.226, 12.646, 16.766], ["Al", 4.026, 6.236, 16.603], ["Al", 8.385, 9.236, 16.601], ["Al", 8.608, 2.826, 16.769], ["Al", 2.274, 8.46, 16.623], ["Al", 2.373, 1.727, 16.645], ["Al", 6.65, 7.016, 16.618], ["Al", 6.74, 0.843, 16.649], ["Ni", 3.787, 10.273, 17.056], ["Ni", 3.744, 3.765, 16.894], ["Ni", 8.114, 11.709, 16.896], ["Ni", 8.162, 5.197, 17.051], ["Al", 1.749, 11.479, 16.988], ["Al", 1.738, 4.987, 17.104], ["Al", 6.103, 10.495, 17.102], ["Al", 6.124, 3.991, 16.989], ["Al", 4.76, 8.345, 18.134], ["Al", 4.752, 1.97, 18.189], ["Al", 0.386, 7.126, 18.135], ["Al", 0.382, 0.597, 18.19], ["Ni", 2.758, 6.964, 18.57], ["Ni", 2.784, 0.482, 18.629], ["Ni", 7.13, 8.508, 18.569], ["Ni", 7.154, 2.084, 18.629], ["Al", 4.172, 11.4, 19.101], ["Al", 4.188, 4.945, 18.973], ["Al", 8.558, 10.526, 18.973], ["Al", 8.539, 4.074, 19.1], ["Al", 2.38, 9.32, 19.145], ["Al", 2.33, 2.864, 19.103], ["Al", 6.749, 6.154, 19.142], ["Al", 6.704, 12.609, 19.106], ["Al", 1.576, 12.517, 20.504], ["Al", 1.561, 6.076, 20.477], ["Al", 5.931, 9.397, 20.477], ["Al", 5.948, 2.957, 20.504], ["Al", 8.511, 8.259, 20.56], ["Al", 8.529, 1.792, 20.583], ["Al", 4.142, 7.216, 20.56], ["Al", 4.16, 0.779, 20.582], ["Ni", 1.175, 10.191, 21.013], ["Ni", 1.186, 3.739, 21.04], ["Ni", 5.557, 11.734, 21.041], ["Ni", 5.546, 5.282, 21.013], ["Al", 7.931, 11.481, 21.456], ["Al", 7.931, 5.032, 21.511], ["Al", 3.56, 10.443, 21.512], ["Al", 3.56, 3.993, 21.456]]}, "run_times": ["r²SCAN relaxation of a bulk crystal, in our DFT code (1 atoms): 4 s on 8 vCPUs (AMD EPYC).", "r²SCAN relaxation of a bulk crystal, in our DFT code (16 atoms): 73 s on 16 vCPUs (AMD EPYC).", "r²SCAN relaxation of the bulk crystals on their common plane lattice, in our DFT code (16 atoms): 55 s on 16 vCPUs (AMD EPYC).", "search for the stack's forms with the learned potentials PET-MAD-XS and PET-MAD, 2 runs (196 atoms): 787 to 1,317 s each on 16 vCPUs (AMD EPYC, Intel Xeon).", "r²SCAN relaxation of the stack, in our DFT code, 6 runs (191 to 196 atoms): 18 to 32 s each on one H100.", "r²SCAN single point of a strained bulk crystal, in our DFT code (1 atoms): 88 s on 16 vCPUs (Intel Xeon).", "r²SCAN single point, in our DFT code, 2 runs (196 atoms): 82 to 85 s each on one H100.", "r²SCAN relaxation of one of the parted halves, in our DFT code, 2 runs (96 to 100 atoms): 210 to 356 s each on 16 vCPUs (Intel Xeon).", "r²SCAN single point, in our DFT code, 2 runs (96 to 100 atoms): 1,931 to 4,391 s each on 16 vCPUs (Intel Xeon).", "PBEsol relaxation of a bulk crystal, in our DFT code (1 atoms): 4 s on 8 vCPUs (AMD EPYC).", "PBEsol relaxation of a bulk crystal, in our DFT code (16 atoms): 160 s on 16 vCPUs (Intel Xeon).", "PBEsol single point, in our DFT code, 2 runs (96 to 100 atoms): 343 to 1,138 s each on 16 vCPUs (Intel Xeon, Intel Xeon 6975P-C).", "RPBE relaxation of a bulk crystal, in our DFT code (1 atoms): 7 s on 8 vCPUs (AMD EPYC).", "RPBE relaxation of a bulk crystal, in our DFT code (16 atoms): 88 s on 16 vCPUs (Intel Xeon).", "RPBE single point, in our DFT code, 2 runs (96 to 100 atoms): 256 to 1,275 s each on 16 vCPUs (AMD EPYC, Intel Xeon 6975P-C).", "PBEsol single point, in our DFT code (196 atoms): 37 s on one H100.", "RPBE single point, in our DFT code (196 atoms): 57 s on one H100.", "r²SCAN transmission in our DFT code, 2 runs (368 atoms): 212 to 225 s each on one H100.", "PBEsol transmission in our DFT code (368 atoms): 163 s on one H100.", "LAK transmission in our DFT code (368 atoms): 287 s on one H100."]}